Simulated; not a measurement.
{"formula": "LiAcPt2In", "space_group": "I-4m2", "property": "electric field gradients and quadrupole couplings", "method": {"name": "r²SCAN", "program": "dft", "known_error": "These runs use's own PAW data, which differ from the ground state's."}, "notes": ["The gradients are for atoms at rest. Vzz is the tensor's principal value of largest size. A coupling is the size of eQVzz/h, for the isotope's tabulated quadrupole moment Q (Stone, IAEA, INDC(NDS)-0833, 2021).", "Spin–orbit coupling is left out, which can move the gradients at and beside Pt and In. In our tests it moved some heavy elements' by next to nothing, and Bi's in Bi₂Se₃ by over half.", "We haven't compared a gradient at Ac and Pt with measurement, so the known error doesn't cover it."], "caution": "Some of these results are doubtful; see the notes after them.", "structure": {"cell": {"a": 4.136, "c": 12.697}, "sites": [["Li", "2a", 0, 0, 0], ["Ac", "2c", 0, 0.5, 0.25], ["Pt", "4f", 0, 0.5, 0.6418], ["In", "2b", 0, 0, 0.5]], "relaxed_in": "r²SCAN", "starting_structure": "a calculated one from the Alexandria database"}, "values": {"sites": {"Li": {"Vzz_1e21_V_per_m2": 0.01}, "Ac": {"Vzz_1e21_V_per_m2": 21.3, "asymmetry": 0.0}, "Pt": {"Vzz_1e21_V_per_m2": -32.3, "asymmetry": 0.8, "Vzz_axis": "along c (towards a neighbouring Pt)"}, "In": {"Vzz_1e21_V_per_m2": -3.44, "asymmetry": 0.0, "isotope": "115In", "quadrupole_coupling_size_MHz": 64.3, "highest_NQR_line_MHz": 10.7}}}, "ground_state": {"method": "r²SCAN", "program": "dft", "energy_above_hull_meV_per_atom": 0, "magnetic_order": "none"}, "notes_on_the_results": {"notes": ["By Löwdin's projections in the DFT code, Pt's d orbitals hold 9.12 electrons, and dxy + dx²−y² − (dxz + dyz)/2 − dz² is +0.05, with z along the axis of Vzz. These counts move charge from anions to cations, so they compare only between sites with like neighbours, and to about 0.03 electron. A positive imbalance makes Vzz more positive, but uneven p orbitals, which aren't counted, often outweigh it.", "The gradient at Pt is what is left of large parts that cancel.", "At Li, Ac and In, a coarser mesh of k-points may change the gradient by up to a quarter, or by 0.04 × 10²¹ V/m² where it is small.", "At Li the asymmetry comes out as 0.00, and 7Li's coupling and highest NQR line as 0.01 and 0.005 MHz. Only Vzz is given as a value, and it shows only that the gradient is near zero, since in a metal so small a one may be mostly the k-mesh's noise.", "Where the asymmetry is near 1, Vzz's sign and axis say little."]}, "run_times": {"this_property": ["r²SCAN single point with electric field gradients (5 atoms, 4,000 k-points): 92 s on 4 vCPUs (Intel Xeon).", "r²SCAN single point with electric field gradients on a coarser k-mesh as a check (5 atoms, 1,728 k-points): 42 s on 4 vCPUs (Intel Xeon).", "r²SCAN single point (5 atoms, 800 k-points): 36 s on 4 vCPUs (Intel Xeon).", "Together these used 11 vCPU-minutes."]}}